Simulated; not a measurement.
{"formula": "Y3Ag3TeS8", "space_group": "R-3m", "property": "Seebeck coefficient against doping and temperature", "of": {"carriers": "electrons"}, "method": {"name": "Boltzmann equation at a constant relaxation time, on r²SCAN's bands with spin–orbit coupling", "program": "The DFT code and BoltzTraP2 26.3.1", "known_error": "In our only tests with gaps over 1 eV in r²SCAN, on three oxides and TiCoSb, whose gaps reach 2.2 eV, it fell short of all 14 measured coefficients, typically by a third."}, "notes": ["BoltzTraP2 interpolated the bands from 173 k-points that symmetry leaves distinct, and misses further points near the edges by about 2 meV.", "Each mass is that of one parabolic band with as many electrons and the same conductivity or Seebeck coefficient.", "The values without an axis are for grains of all orientations side by side.", "While one sign of carrier conducts, the coefficient depends on how the relaxation time changes with energy, and not on its length. The second set of values has scattering in proportion to the density of states, which in doped crystals missed measurements by more, nearly always falling short, and sometimes had the wrong sign.", "The highest power factor is sought among the dopings of 10¹⁷ to 10²¹ per cm³ that give the coefficient the carriers' own sign, and leave the Fermi level within 0.5 eV of the gap.", "Doping only moves the Fermi level in the static crystal's bands, which is crude at 10²¹ per cm³. Phonon drag and polarons are left out, and whether the crystal can be so doped or so heated isn't calculated.", "The remaining notes are on the crystal's structure and ground state.", "r²SCAN puts Cu's and Ag's filled d levels too high, so such a compound's gap is typically 0.6 to 1.1 eV too narrow, and can close."], "caution": "Some of these results are doubtful; see the notes after them.", "values": {"net_doping_per_cm3": [1e+18, 1e+19, 1e+20, 1e+21], "seebeck_coefficient_microvolt_per_K": {"300 K": [-521, -324, -145, -35], "600 K": [-611, -413, -221, -57], "900 K": [-656, -458, -261, -74]}, "seebeck_coefficient_with_scattering_by_density_of_states_microvolt_per_K": {"300 K": [-465, -270, -100, 4], "600 K": [-552, -355, -165, -4], "900 K": [-601, -403, -207, -22]}, "seebeck_coefficient_by_axis_microvolt_per_K": {"a": {"300 K": [-521, -325, -146, -36], "600 K": [-612, -414, -223, -58], "900 K": [-657, -459, -263, -75]}, "c": {"300 K": [-518, -322, -142, -30], "600 K": [-606, -408, -216, -52], "900 K": [-650, -452, -256, -69]}}, "conductivity_over_relaxation_time_1e18_per_ohm_m_s": {"300 K": [0.057, 0.57, 5.4, 38], "600 K": [0.049, 0.49, 4.7, 32], "900 K": [0.039, 0.39, 3.8, 26]}, "conductivity_over_relaxation_time_by_axis_1e18_per_ohm_m_s": {"a": {"300 K": [0.068, 0.68, 6.5, 47], "600 K": [0.06, 0.59, 5.7, 39], "900 K": [0.048, 0.48, 4.6, 31]}, "c": {"300 K": [0.034, 0.34, 3.2, 21], "600 K": [0.029, 0.29, 2.7, 17], "900 K": [0.022, 0.22, 2.1, 14]}}, "undoped_seebeck_coefficient_microvolt_per_K": {"900 K": -130}, "undoped_seebeck_coefficient_with_scattering_by_density_of_states_microvolt_per_K": {"900 K": -418}, "undoped_seebeck_coefficient_by_axis_microvolt_per_K": {"a": {"900 K": -223}, "c": {"900 K": 156}}, "undoped_conductivity_over_relaxation_time_1e18_per_ohm_m_s": {"900 K": 0.0007}, "undoped_conductivity_over_relaxation_time_by_axis_1e18_per_ohm_m_s": {"a": {"900 K": 0.00079}, "c": {"900 K": 0.00051}}, "undoped_carriers_of_each_sign_per_cm3": {"900 K": 1e+16}, "fermi_level_above_the_conduction_band_bottom_eV": {"300 K": [-0.09, -0.03, 0.05, 0.24], "600 K": [-0.24, -0.12, 0.01, 0.22], "900 K": [-0.42, -0.24, -0.06, 0.19]}, "conductivity_mass_in_electron_masses": {"300 K": [0.5, 0.5, 0.52, 0.74], "600 K": [0.57, 0.57, 0.6, 0.88], "900 K": [0.72, 0.72, 0.75, 1.1]}, "seebeck_mass_in_electron_masses": {"300 K": [1.2, 1.2, 1.3, 1.2], "600 K": [1.2, 1.2, 1.2, 0.97], "900 K": [1.2, 1.2, 1.2, 0.85]}, "highest_power_factor_over_relaxation_time_1e10_W_per_m_K2_s": {"300 K": 11, "600 K": 26, "900 K": 30}, "doping_at_that_power_factor_per_cm3": {"300 K": 1e+20, "600 K": 2e+20, "900 K": 3e+20}, "seebeck_coefficient_at_that_power_factor_microvolt_per_K": {"300 K": -138, "600 K": -162, "900 K": -182}, "gap_of_these_bands_eV": 1.6}, "structure": {"cell": {"a": 7.95, "c": 18.737}, "sites": [["Ag", "9d", 0.5, 0, 0.5], ["Y", "9e", 0.5, 0, 0], ["Te", "3a", 0, 0, 0], ["S", "6c", 0, 0, 0.2542], ["S", "18h", 0.1614, 0.8386, 0.0786]], "relaxed_in": "r²SCAN", "starting_structure": "a calculated one from the Alexandria database"}, "ground_state": {"method": "r²SCAN", "program": "dft", "energy_above_hull_meV_per_atom": 51, "magnetic_order": "none"}, "notes_on_the_results": {"notes": ["The bands have a gap of 1.60 eV, against a gap of 1.65 eV without spin–orbit coupling.", "Within 0.3 eV of their bottom, the conduction bands have minima at the zone-boundary point k = (0.5, 0, 0.5) (3 valleys) and at the zone-boundary point k = (0, 0, 1.5) (one valley). Here k is in the reciprocal axes of the conventional cell. Valleys with a barrier of under 15 meV between them count as one.", "The undoped values hang on the gap, and the coefficient above all on the assumption that electrons and holes have the same relaxation time. At 900 K they hold only for a perfect crystal, since a real one's defects can outnumber so few carriers. At 900 K the coefficient can be tens of μV/K off, since the sums count no state over 18 kT from the Fermi level. At 300 and 600 K the gap is too wide for the sums to give them."]}, "run_times": {"this_property": ["r²SCAN+SOC single point with band energies, 3 runs (15 atoms, 3×3×3 k-mesh): from 18 s (bands at 19 k-points) to 24 s (bands at 101 k-points) on 16 vCPUs, summing to 63 s.", "BoltzTraP2, band interpolation and Boltzmann transport (15 atoms, 13 bands, 173 irreducible k-points): 3 s on 4 vCPUs (Intel Xeon).", "BoltzTraP2, band interpolation and search for valleys (15 atoms, 13 bands, 173 irreducible k-points): 2 s on 4 vCPUs (Intel Xeon).", "Together these used 17 vCPU-minutes."]}}